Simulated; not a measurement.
{"formula": "DyFeO3", "space_group": "Pnma", "property": "relaxed structure and ground state", "method": {"name": "r²SCANh", "program": "our DFT code", "in_general": "The crystal is relaxed with density functional theory in our DFT code, a plane-wave PAW code, using r²SCANh, a hybrid of r²SCAN with a tenth of exact exchange, with spin. DFT starts from a learned potential's guess (PET-MAD or PET-OMat) where that lies near the starting structure, and from the starting structure too where the guess goes far. A few collinear magnetic orders are tried wherever a moment survives, and the relaxation keeps the starting symmetry unless such an order lowers it. All this is at 0 K, for perfectly ordered crystals, without zero-point energy, spin–orbit coupling, a Hubbard U or long-range dispersion forces. Here r²SCAN relaxes each crystal first and searches its magnetic orders. r²SCANh then relaxes it again on a coarser k-mesh, and its energy is corrected to the usual mesh by the change that r²SCAN shows between the two. That leaves an error of about 2 meV per atom in an insulator, and up to 20 in a metal. Where both functionals give a crystal no moments and a gap of over 0.15 eV, and r²SCAN shows that the coarser mesh displaces its structure, that is corrected in the same way.", "caveats": ["Holding 4f in the core can leave false steps in formation energy against La and Lu, which keep it in the valence. We haven't measured them in r²SCANh. A frozen 4f shell overstates the lanthanides' contraction. In our r²SCAN tests against measured cells, insulators' volumes were typically 2% too large with Pr or Nd and 1 to 2% too small with Dy to Tm, against 0.5% too large with Y, La or Lu.", "Our PAW files hold the 4f electrons of Dy in the core, as those of a trivalent ion, so its 4f moments and levels are left out unless a method treats that shell by name."]}, "notes": ["Dy is calculated as trivalent, with its 4f electrons held in the core, so their moment and levels are left out. Its PAW file is pslibrary's, regenerated by Quantum ESPRESSO 7.5's atomic code with an added f projector that was set by agreement with VASP.", "Holding 4f in the core can leave false steps in formation energy against La and Lu, which keep it in the valence. We haven't measured them in r²SCANh. A frozen 4f shell overstates the lanthanides' contraction. In our r²SCAN tests against measured cells, insulators' volumes were typically 2% too large with Pr or Nd and 1 to 2% too small with Dy to Tm, against 0.5% too large with Y, La or Lu."], "structure": {"cell": {"a": 5.583, "b": 7.58, "c": 5.254}, "sites": [["Dy", "4c", 0.0699, 0.25, 0.4805], ["Fe", "4a", 0, 0, 0], ["O", "4c", 0.4607, 0.25, 0.6118], ["O", "8d", 0.1955, 0.5573, 0.693]], "relaxed_in": "r²SCANh", "starting_structure": "a measured one from the Crystallography Open Database", "before_relaxation": {"space_group": "Pnma", "cell": {"a": 5.596, "b": 7.629, "c": 5.301}, "sites": [["Dy", "4c", 0.0666, 0.25, 0.4828], ["Fe", "4a", 0, 0, 0], ["O", "4c", 0.4626, 0.25, 0.6081], ["O", "8d", 0.1967, 0.5557, 0.6925]]}}, "values": {"volume_Å3_per_atom": 11.12, "density_g_per_cm3": 7.96, "formation_energy_eV_per_atom": -2.926, "band_gap_eV": 3.06, "least_direct_gap_eV": 3.06, "magnetic_order_without_4f_moments": "antiferromagnetic", "net_spin_moment_without_4f_moments_μB_per_formula_unit": 0.0, "largest_atomic_spin_moment_without_4f_moments_μB": 3.93}, "measured": ["Measured at 293 K: a = 5.596 Å, b = 7.629 Å and c = 5.301 Å (Streltsov and Ishizawa, Acta Crystallographica B, 1999; COD 2003125). The relaxed volume is 1.8% smaller. In the measured cell, the relaxed fractional coordinates put every atom within 0.03 Å of its measured place."], "notes_on_the_results": {"notes": ["Relaxed DyFeO₃: space group Pnma, 20 atoms in the primitive cell, 11.12 Å³ per atom, 7.96 g/cm³", "Neighbours: Dy has 8 O at 2.23 to 2.68 Å [1 more O at 3.17 Å]. Fe has 6 O (4 at 2.00 and 2 at 2.03 Å) [FeO₆ octahedron]. O1 has 2 Fe at 2.00 Å (143° apart) and 2 Dy at 2.23 and 2.29 Å. O2 has 2 Fe at 2.00 and 2.03 Å (145° apart) and 3 Dy (1 at 2.27, 1 at 2.48 and 1 at 2.68 Å). The shortest Dy–Fe distance is 3.06 Å, Dy–Dy 3.70 Å and Fe–Fe 3.79 Å.", "Formation energy: −2.926 eV per atom, from hcp Dy (space group P6_3/mmc, with weak ferromagnetic 5d moments in r²SCANh), ferromagnetic bcc Fe (space group Im-3m) and O₂ molecules.", "Magnetism: antiferromagnetic, with no net moment. Spins are opposed in all of the Fe–Fe pairs at 3.79 Å and in all at 3.83 Å. The spins form alternating (110) layers, 2.2 Å apart. The pairs that O bridges at over 140° are Fe–O–Fe at 3.79 Å (143°) and 3.83 Å (145°), all opposed. The moments within atomic spheres, whose radii are about 0.4 of each atom's shortest bond and so grow with it, are Fe ±3.93 μB. Dy's 4f moment is left out, since its 4f electrons are held in the core. r²SCAN searched the magnetic orders from 18 collinear starts, and its best with opposed spins was then relaxed in r²SCANh, as were parallel spins. In r²SCANh it lies 217 meV per Fe below them. In r²SCAN itself, the best order with opposed spins lies 281 meV per Fe below parallel spins.", "r²SCAN had relaxed the crystal to 11.17 Å³ per atom.", "Band gap (r²SCANh): 3.06 eV, direct, at the zone-boundary point k = (0, 0.5, 0.5). On this structure r²SCAN's gap is 1.64 eV, and direct. Here k is in the reciprocal axes of the conventional cell."]}, "run_times": {"this_calculation": ["Our DFT code, r²SCAN single point, 7 runs (20 atoms): from 10 s (24 k-points, spin-polarised) to 25 s (54 k-points, spin-polarised) on 4 vCPUs (Intel Xeon), summing to 2.1 min.", "Our DFT code, r²SCAN single point, 21 runs (spin-polarised): from 7 s (20 atoms, 72 k-points, light settings) to 46 s (40 atoms, 32 k-points, light settings) on 16 vCPUs, summing to 7.7 min.", "Our DFT code, r²SCAN relaxation, 2 runs (20 atoms, spin-polarised): 12 s (54 k-points, 6 steps) and 17 s (90 k-points, 5 steps) on 16 vCPUs (Intel Xeon).", "Our DFT code, r²SCANh single point, 4 runs (20 atoms, 24 k-points, spin-polarised): 2.2 to 3.4 min each on 16 vCPUs, summing to 10 min.", "Our DFT code, PBEsol+U single point, 2 runs (20 atoms, 18 k-points, spin-polarised): 17 to 18 s each on 4 vCPUs (Intel Xeon).", "Our DFT code, r²SCANh relaxation, 2 runs (20 atoms, 24 k-points, spin-polarised, 4 steps): 3.2 to 5.3 min each on 16 vCPUs (AMD EPYC).", "Our DFT code, r²SCAN single point with band energies, 2 runs (20 atoms, 180 k-points, spin-polarised): 15 s (bands at 20 k-points) and 25 s (bands at 102 k-points) on 16 vCPUs (AMD EPYC).", "Our DFT code, r²SCANh single point with band energies (20 atoms, 32 k-points, bands at 1 k-point, spin-polarised): 3.7 min on 16 vCPUs (AMD EPYC).", "Together these used 8.6 vCPU-hours."]}}